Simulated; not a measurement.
{"formula": "Ba3MgRu2O9", "space_group": "P6_3/mmc", "property": "electronic permittivity and Born charges", "method": {"name": "HSE06 perturbation theory, with the ions held, on the structure from r²SCAN, in its magnetic order", "program": "dft", "known_error": "In our tests of HSE06 on 15 magnetic insulators, beside four in which it gave no value or didn't finish, the electronic permittivity was typically 6% from the measured one, and no crystal's mean error was much over 10%, except in two compounds of Eu, whose values were 20 and 51% too high, but no tested crystal had a moment on a 4d or 5d metal."}, "notes": ["The indices and the reflectance, at normal incidence, hold well below the gap and above the vibrations, and the polarisability is by Clausius and Mossotti's relation. A single permittivity is a mean over directions, and the single index and the reflectance follow from the mean electronic permittivity. The principal indices are listed lowest first, and the birefringence is their spread.", "Tensors have x along a and y in the plane of a and b, and a Born tensor is that of the atom at its site's listed position, with a row for each direction of the field. An element's sites are numbered in the structure's order.", "The structure's stability wasn't tested in HSE06.", "The remaining notes are on the crystal's structure and ground state.", "r²SCAN can choose the wrong magnetic order, or give one to a crystal that really has none."], "caution": "Some of these results are doubtful; see the notes after them.", "values": {"electronic_permittivity": 4.82, "refractive_index": 2.2, "principal_refractive_indices": [2.127, 2.127, 2.325], "birefringence": 0.198, "reflectance_below_the_gap": 0.14, "electronic_polarisability_Å3_per_formula_unit": 27.3, "electronic_permittivity_tensor": [[4.52, 0, 0], [0, 4.52, 0], [0, 0, 5.41]], "born_charges_e": [{"site": "Ba1", "mean": 2.7, "tensor": [[3.15, 0, 0], [0, 3.15, 0], [0, 0, 1.8]]}, {"site": "Ba2", "mean": 2.9, "tensor": [[2.81, 0, 0], [0, 2.81, 0], [0, 0, 3.1]]}, {"site": "Mg", "mean": 3.37, "tensor": [[3.36, 0, 0], [0, 3.36, 0], [0, 0, 3.38]]}, {"site": "Ru", "mean": 4.42, "tensor": [[3.86, 0, 0], [0, 3.86, 0], [0, 0, 5.53]]}, {"site": "O1", "mean": -2.18, "tensor": [[-1.32, 0, 0], [0, -2.47, 0], [0, 0, -2.74]]}, {"site": "O2", "mean": -2.36, "tensor": [[-1.67, 0, 0], [0, -3.05, -0.78], [0, -1.0, -2.37]]}]}, "structure": {"cell": {"a": 5.773, "c": 14.167}, "sites": [["Ba", "2b", 0, 0, 0.25], ["Ba", "4f", "1/3", "2/3", 0.0905], ["Mg", "2a", 0, 0, 0], ["Ru", "4f", "1/3", "2/3", 0.6536], ["O", "6h", 0.5165, 0.033, 0.25], ["O", "12k", 0.1717, 0.3434, 0.5833]], "relaxed_in": "r²SCAN", "starting_structure": "a calculated one from the Materials Project"}, "ground_state": {"method": "r²SCAN", "program": "dft", "energy_above_hull_meV_per_atom": 0, "magnetic_order": "antiferromagnetic"}, "notes_on_the_results": {"notes": ["Where the gap without exact exchange is narrow or closed, as it is here, HSE06's electronic permittivity can be far off.", "The remaining notes are on the crystal's structure and ground state.", "Against the structure on which the magnetic orders were first compared, the lowest one's relaxation strains the crystal by up to 1.8% and shifts atoms by up to 0.11 Å.", "Without a U, the gap in r²SCAN of a compound with moments on an open d shell can be several times too narrow.", "The ground state leaves out spin–orbit coupling, which is strong on Ru, and can change or remove the moments, and with them the order and any gap."]}, "run_times": {"this_property": ["HSE06 single point (30 atoms, 32 k-points, spin-polarised): 1.8 min on 16 vCPUs (AMD EPYC).", "HSE06 DFPT permittivity and Born charges with their ground state (30 atoms, 32 k-points, spin-polarised): 38 min on 32 vCPUs (AMD EPYC).", "Together these used 21 vCPU-hours."]}}